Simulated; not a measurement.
{"material": "A monolayer of In₂S₃, of α-In₂Se₃'s type, at −2% biaxial strain", "series": ["A monolayer of In₂S₃: the biaxial strain changes"], "method": "Plane-wave PAW DFT in VASP, with static nuclei and a dipole correction, for a free-standing layer. It's relaxed in r²SCAN+rVV10 at 500 eV and 9×9 k-points, and everything is relaxed again in each of r²SCAN, PBEsol and LDA. The strain is from each method's own relaxed lattice (positive is tensile), and is held. No larger cell was tried, so an antipolar or other form could lie lower. HSE06 gives single points on the r²SCAN+rVV10 structures, at 350 eV and 6×6 k-points. Levels are generalised Kohn–Sham ones, on the mesh and the lines of symmetry, or for HSE06 on its mesh and at the main method's edges and valleys. Spin–orbit coupling is left out unless it's named, and starts with spin were tried in r²SCAN+rVV10. The layer's type of structure is assumed, and it may never have been made in that form. The polar form is tested by shaking it and relaxing it again without symmetry, in one cell. A reversal is the same in every cell, on the polar form's lattice. Its path is a climbing-image elastic band without symmetry, by way of the lowest of several forms that lie midway between the polarities. Any other of those that lies under that band's top gets a band too, and the lowest top, to within 1%, is the barrier. It's tested for a lower way beside it, by its curvatures or, if it's a midway form, by a shake. HSE06's barrier is the summit of a curve through its energies and slopes at every point of r²SCAN+rVV10's path, and not its own saddle's. Where a path has both halves, only the lower one counts, since with its image it makes a whole path. Real layers switch by nuclei and moving walls, so the barrier gives no coercive field or Curie temperature. The FFT grids are set by hand, so that compared runs share them, and VASP warns wherever one is under its accurate size.", "definitions": "The cell is hexagonal, with 5 atoms. In the polar form the planes are stacked as AbBcA from the bottom, so that the lower metal is fourfold and the upper one sixfold, and reversal swaps those. The polar shift is the middle anion's height over the metals' mean. A metal counts as sixfold if its second distance to that anion is under 1.38 times its first, unless both metals' are over 1.3 times and they have slid over 0.3 of the lattice constant from the stacking AbCaB. The potential's step is the electrostatic potential in the vacuum above less that below, and so is positive where the dipole points up. An electron's vacuum level is that much higher below than above. The polarisation is the dipole per area, which is ε₀ times the step. The barrier is the top of the path over the polar form, with that form's lattice held.", "known_errors": ["Against measurements, r²SCAN+rVV10's mean absolute error, as a share of their mean, is 0.4% for lattice constants (16 values; 8% in changes between like cases, with 15 of 16 the right way; mark met); 21% for polar displacements in the types of NbOI₂ and CuInP₂S₆ (8 values, mostly too low; 33% in changes between like cases, with 5 of 5 the right way; mark missed); 5% for the metals' pairing in NbOI₂'s type (3 values, mostly too high; 16% in changes between like cases, with 3 of 3 the right way; mark met); and it's right on whether one cell is polar, antipolar or centred for 17 of 17 compounds (mark met). The marks are our own, and were set beforehand. Nearly all those measurements are of bulk crystals, and some at room temperature. They don't include the lattices of SnS, SnSe, GeS or GeSe, on which the methods differ far more.", "Polarisations and barriers weren't checked against measurements. In an early sample of these monolayers, r²SCAN+rVV10's barriers differ from the RPA's by 4.6% (4 cases, mostly above, and 8% at worst). A barrier depends steeply on the lattice. Repeats with other shakes and four times the search found no lower form, and moved the relaxed barriers by up to 0.2 meV a cell in SnS, GeSe and In₂Se₃, and 2.5 meV (0.9%) in CuInP₂S₆.", "In an early sample, Quantum ESPRESSO differs from VASP by 0.1% (2 cases, mostly below, and 0.8% at worst) in the polarisation, and 3.0% (2 cases, and 47% at worst) in the barrier. Each such percentage is the sum of the differences' sizes over the sum of the values'. A later case can differ by more than the sample's worst.", "Band edges and gaps weren't checked against measurements. These methods' gaps, HSE06's included, are usually under a free layer's quasiparticle gap."], "verdict": {"r²SCAN+rVV10": "The polar form is a local minimum.", "r²SCAN": "The polar form is a local minimum.", "PBEsol": "The polar form is a local minimum.", "LDA": "The polar form is a local minimum.", "methods_agree_on_whether_it_has_a_stable_polar_form": "yes", "lower_forms": "Another form, listed below or met on the path of reversal, lies under it by at least 85 meV a cell in r²SCAN+rVV10, 38 meV a cell in r²SCAN, 85 meV a cell in PBEsol and 106 meV a cell in LDA."}, "form_relaxed_from_a_polar_start": {"r²SCAN+rVV10": {"lattice_A": [3.792], "thickness_A": 6.46, "polar_shift_A": 0.364}, "r²SCAN": {"lattice_A": [3.811], "thickness_A": 6.45, "polar_shift_A": 0.365}, "PBEsol": {"lattice_A": [3.784], "thickness_A": 6.46, "polar_shift_A": 0.378}, "LDA": {"lattice_A": [3.749], "thickness_A": 6.43, "polar_shift_A": 0.377}, "r²SCAN+rVV10_bonds_A": ["In: 1 S at 2.38, 3 S at 2.49", "In: 3 S at 2.52, 3 S at 2.74"], "tension_along_x_and_y_N_per_m": {"r²SCAN+rVV10": [-2.6, -2.6], "r²SCAN": [-2.56, -2.56], "PBEsol": [-2.38, -2.38], "LDA": [-2.49, -2.49]}, "polarisation_pC_per_m": {"r²SCAN+rVV10": -14.8, "r²SCAN": -14.67, "PBEsol": -13.51, "LDA": -13.75, "HSE06": -15.28}, "potential's_step_V": {"r²SCAN+rVV10": -1.671, "r²SCAN": -1.657, "PBEsol": -1.526, "LDA": -1.553, "HSE06": -1.726}, "gap_eV": {"r²SCAN+rVV10": 1.66, "r²SCAN": 1.675, "PBEsol": 1.217, "PBEsol with spin–orbit coupling": 1.202, "LDA": 1.167, "HSE06": 2.124}, "valence_and_conduction_edges_against_the_vacuum_above_eV": {"r²SCAN+rVV10": [-7.297, -5.637], "r²SCAN": [-7.309, -5.635], "PBEsol": [-6.913, -5.696], "PBEsol with spin–orbit coupling": [-6.895, -5.693], "LDA": [-7.044, -5.877], "HSE06": [-7.634, -5.51]}, "their_places": {"r²SCAN+rVV10": ["0.17 of the way from Γ to M", "Γ"], "PBEsol with spin–orbit coupling": ["Γ", "Γ"], "HSE06": ["0.17 of the way from Γ to M", "Γ"]}}, "other_forms'_energies_on_that_lattice_meV_per_cell": {"with sixfold metals and the middle anion centred (AbCaB)": {"r²SCAN+rVV10": -63.01, "r²SCAN": -5.63, "PBEsol": -60.66, "LDA": -86.4, "HSE06": 43.56}, "with sixfold metals and the middle anion off-centre": {"r²SCAN+rVV10": -84.82, "r²SCAN": -38.06, "PBEsol": -84.62, "LDA": -105.86}, "polar, but stacked as AbBaC": {"r²SCAN+rVV10": 7.11, "r²SCAN": 6.45, "PBEsol": 8.95, "LDA": 10.62}}, "reversal_with_the_lattice_held": {"barrier_meV_per_cell": {"r²SCAN+rVV10": 12.33, "r²SCAN": 22.97, "PBEsol": 15.94, "LDA": 14.89, "HSE06": 29.73}, "deeper_well": "In r²SCAN+rVV10, r²SCAN, PBEsol, LDA and HSE06 this path passes through a deeper well, out of which the climb is greater than the barrier.", "methods_agree_that_the_top_is_above_the_polar_form": "yes", "route": {"r²SCAN+rVV10": "Relaxed along its whole length. On part of it both metals are sixfold. Another band has its top at 12.4 meV.", "r²SCAN": "Relaxed along its whole length. On part of it both metals are sixfold. Another band has its top at 23.0 meV.", "PBEsol": "By the form with sixfold metals and the middle anion off-centre, with a top on each side of that. Another band has its top at 16.0 meV.", "LDA": "Relaxed along its whole length. On part of it both metals are sixfold. Another band has its top at 14.9 meV."}, "r²SCAN+rVV10_path": {"distance_over_all_atoms_A": [0.0, 0.38, 0.83, 1.24, 1.63, 1.99, 2.39, 2.82, 3.26, 3.61, 4.0, 4.42, 4.93, 5.31], "energy_meV_per_cell": [0.0, 4.8, 12.2, 5.3, -23.2, -61.0, -84.4, -84.2, -67.6, -30.7, 2.0, 12.3, 4.8, 0.0], "HSE06_energy_meV_per_cell": [0.0, 6.8, 22.7, 30.1, 20.4, 1.6, -4.3, -2.3, -1.4, 16.0, 29.2, 24.7, 6.9, -0.1], "polar_shift_A": [0.36, 0.35, 0.31, 0.24, 0.16, 0.08, 0.0, 0.0, -0.06, -0.14, -0.23, -0.3, -0.35, -0.36], "potential's_step_V": [-1.67, -1.63, -1.48, -1.21, -0.82, -0.45, 0.01, -0.06, 0.37, 0.76, 1.15, 1.44, 1.63, 1.67], "bonds_at_the_top_A": ["In: 1 S at 2.50, 2 S at 2.52, 2 S at 2.71, 1 S at 2.87", "In: 1 S at 2.39, 1 S at 2.47, 2 S at 2.51"], "largest_force_left_at_the_top_eV_per_A": 0.004}}, "r²SCAN+rVV10_structure_relaxed_from_a_polar_start": {"cell_A": [[3.2842, -1.8961, 0.0], [3.2842, 1.8961, 0.0], [0.0, 0.0, 21.0]], "fractional_positions": {"S": "0.0000 0.0000 0.3461; 0.3333 0.3333 0.5162; 0.0000 0.0000 0.6539", "In": "0.3333 0.3333 0.4029; 0.6667 0.6667 0.5949"}}, "run_times": ["r²SCAN+rVV10 relaxation in VASP, 6 runs (5 atoms): 80 to 259 s each on 8 vCPUs (AMD EPYC, Intel Xeon).", "r²SCAN+rVV10 single point and bands in VASP (5 atoms): 120 s on 16 vCPUs (AMD EPYC).", "r²SCAN+rVV10 relaxation in VASP, 7 runs (5 atoms): 329 to 1,237 s each on 16 vCPUs (AMD EPYC, Intel Xeon).", "r²SCAN+rVV10 elastic band in VASP, 5 runs (5 atoms): 796 to 2,169 s each on 32 vCPUs (AMD EPYC, Intel Xeon).", "r²SCAN relaxation in VASP, 5 runs (5 atoms): 73 to 248 s each on 8 vCPUs (AMD EPYC, Intel Xeon).", "r²SCAN single point and bands in VASP (5 atoms): 103 s on 16 vCPUs (Intel Xeon).", "r²SCAN relaxation in VASP, 7 runs (5 atoms): 300 to 1,013 s each on 16 vCPUs (AMD EPYC, Intel Xeon).", "r²SCAN elastic band in VASP, 5 runs (5 atoms): 773 to 1,915 s each on 32 vCPUs (AMD EPYC, Intel Xeon).", "PBEsol relaxation in VASP, 12 runs (5 atoms): 28 to 783 s each on 8 vCPUs (AMD EPYC, Intel Xeon).", "PBEsol single point and bands in VASP (5 atoms): 74 s on 8 vCPUs (AMD EPYC).", "PBEsol single point and bands with spin–orbit coupling in VASP (5 atoms): 190 s on 16 vCPUs (AMD EPYC).", "PBEsol elastic band in VASP, 2 runs (5 atoms): 745 to 1,845 s each on 32 vCPUs (AMD EPYC, Intel Xeon).", "LDA relaxation in VASP, 12 runs (5 atoms): 21 to 408 s each on 8 vCPUs (AMD EPYC, Intel Xeon).", "LDA single point and bands in VASP (5 atoms): 53 s on 8 vCPUs (AMD EPYC).", "LDA elastic band in VASP, 2 runs (5 atoms): 820 to 1,929 s each on 32 vCPUs (AMD EPYC, Intel Xeon).", "HSE06 single point in VASP, 16 runs (5 atoms): 142 to 580 s each on 32 vCPUs (AMD EPYC, Intel Xeon).", "r²SCAN+rVV10 single points with spin in VASP (5 atoms): 513 s on 16 vCPUs (AMD EPYC).", "r²SCAN+rVV10 single points with spin in VASP (5 atoms): 304 s on 8 vCPUs (AMD EPYC)."]}